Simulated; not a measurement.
{"material": "amorphous SiO₂ on AlGaAs₂", "family": "amorphous insulators on silicon, germanium and other cubic channels", "design": {"channel": "AlGaAs2", "host": "Si", "guest": null, "share": 0.5, "nitrogen": 0}, "what": "one periodic stack of amorphous SiO₂ and AlGaAs₂(001), with two interfaces", "formula": "Al24Ga24As40O110Si49", "method": "A stack is periodic, with two abrupt interfaces on AlGaAs₂(001), and has no native oxide, interlayer, hydrogen or fixed charge. Both of the channel's faces end in Al and Ga. The insulator has just enough extra anions to take the electrons of the faces' cut bonds. The channel is an unstrained, ordered cell of eight atoms, and not a random alloy. The insulator was melted and quenched between the faces by the learned potential PET-MAD, with every mass set to 25 u, under restraints that keep the channel whole, its back bonds free of anions, the anions apart and the film unpolarised. Then r²SCAN relaxed it for up to about eight steps at one k-point, with the channel's inner planes held, and lined up the two sides by the potentials at their atoms. The insulator's edges are medians over 6 cells of the glass alone, which PET-MAD quenched and r²SCAN relaxed. They are from PBE0 with 1/ε∞ of exact exchange, in one snapshot of PET-MAD's zero-point and 300 K vibrations. The channel's edges are HSE06's at r²SCAN's lattice, with the valence edge raised as spin–orbit coupling raises r²SCAN's. The code is our DFT code, but for the channel's lattice and spin–orbit shift and the glass's ε∞, which are VASP's.", "check_against_measurements": {"summary": "This method failed its check, against internal photoemission from one group on 12 channels and photoemission from seven groups on silicon. Between channels, a change in the insulator's conduction edge over the channel's valence edge was 0.68 eV off (root mean square), where 0.5 was allowed and predicting no change gives 0.70. A change of insulator was 0.69 eV off for electrons, against 0.64, and 0.87 for holes, against 0.92. Without silica, both were about twice as far off as predicting no change. Against internal photoemission, the conduction edges of insulators other than silica lay 0.5 eV too low on silicon, on average, and 0.5 eV too high on germanium. Barriers for holes were 0.7 eV too high on average, and Al₂O₃'s and HfO₂'s on silicon 0.9 to 2.3 eV too high. Nine of the alloy channels weren't compared, SiGe among them. The channel's gap, which the barrier for electrons subtracts, is unchecked, as are the density, the permittivity and the bonds.", "properties": {}}, "caveats": ["The potential feels no long-range field, and it sets where the ions near the interface end up, and so the interface's dipole. Melting eight pairs again in r²SCAN moved their mean barriers by up to 0.7 eV, and the standard errors leave that out.", "A stack has a gap if r²SCAN gives it over 0.3 eV at its one k-point. The others are averaged in, and the mean is unsound if they are the majority.", "By our own rule, a cell is partly crystallised if its cations' strongest Bragg peak is over half a perfect crystal's. Glassy ones have 0.15 to 0.4 of it, and some lie between.", "The hybrid's gaps of these glasses can miss those of real films by about 2 eV either way. Silica's is 9.9 eV against a measured 8.9 (Afanas'ev and Stesmans, 2000)."], "this_stack": {"electron_barrier_ev": 3.543, "hole_barrier_ev": 4.551, "r2scan_gap_at_one_k_point_ev": 0.044}, "mean_of_all_stacks": {"electron_barrier_ev": 2.857, "hole_barrier_ev": 5.237, "percent_with_a_gap": 90.0}, "partly_crystallised": false, "strongest_bragg_peak_of_the_cations": 0.17, "mean_atom_of_the_channel_faces": {"bonds_to_insulator_anions": 2.0, "bonds_to_insulator_cations": 0.062, "bonds_along_the_face": 0.0, "share_with_under_four_bonds": 0.125}, "largest_force_left_ev_angstrom": 0.048, "quench_ps": 13.8, "structure_from_learned_potential": {"lattice_angstrom": [[11.347, 0.0, 0.0], [0.0, 11.347, 0.0], [0.0, 0.0, 32.731]], "sites_fractional": [["Al", 0.9578, 0.9512, 0.4374], ["Ga", 0.2331, 0.2479, 0.425], ["Al", 0.0414, 0.5005, 0.4276], ["Ga", 0.2376, 0.7306, 0.4196], ["Al", 0.4895, 0.0567, 0.4539], ["Ga", 0.7427, 0.2493, 0.4447], ["Al", 0.521, 0.5548, 0.4329], ["Ga", 0.7424, 0.7591, 0.4228], ["As", 0.1181, 0.366, 0.3783], ["As", 0.3803, 0.1242, 0.3916], ["As", 0.1109, 0.8747, 0.3878], ["As", 0.3867, 0.6308, 0.3798], ["As", 0.6229, 0.3827, 0.3978], ["As", 0.8693, 0.122, 0.3975], ["As", 0.6064, 0.894, 0.3917], ["As", 0.8806, 0.6162, 0.3916], ["Al", 0.985, 0.2372, 0.3459], ["Ga", 0.2505, 0.9971, 0.3483], ["Al", 0.9943, 0.7454, 0.3457], ["Ga", 0.2528, 0.498, 0.3436], ["Al", 0.5028, 0.2541, 0.3494], ["Ga", 0.746, 0.9998, 0.3496], ["Al", 0.5103, 0.7641, 0.3441], ["Ga", 0.7518, 0.495, 0.3491], ["As", 0.1246, 0.125, 0.3034], ["As", 0.3754, 0.375, 0.3034], ["As", 0.1246, 0.625, 0.3034], ["As", 0.3754, 0.875, 0.3034], ["As", 0.6246, 0.125, 0.3034], ["As", 0.8754, 0.375, 0.3034], ["As", 0.6246, 0.625, 0.3034], ["As", 0.8754, 0.875, 0.3034], ["Al", 0.0, 0.0, 0.26], ["Ga", 0.25, 0.25, 0.26], ["Al", 0.0, 0.5, 0.26], ["Ga", 0.25, 0.75, 0.26], ["Al", 0.5, 0.0, 0.26], ["Ga", 0.75, 0.25, 0.26], ["Al", 0.5, 0.5, 0.26], ["Ga", 0.75, 0.75, 0.26], ["As", 0.1246, 0.375, 0.2167], ["As", 0.3754, 0.125, 0.2167], ["As", 0.1246, 0.875, 0.2167], ["As", 0.3754, 0.625, 0.2167], ["As", 0.6246, 0.375, 0.2167], ["As", 0.8754, 0.125, 0.2167], ["As", 0.6246, 0.875, 0.2167], ["As", 0.8754, 0.625, 0.2167], ["Al", 0.0, 0.25, 0.1733], ["Ga", 0.25, 0.0, 0.1733], ["Al", 0.0, 0.75, 0.1733], ["Ga", 0.25, 0.5, 0.1733], ["Al", 0.5, 0.25, 0.1733], ["Ga", 0.75, 0.0, 0.1733], ["Al", 0.5, 0.75, 0.1733], ["Ga", 0.75, 0.5, 0.1733], ["As", 0.1246, 0.125, 0.13], ["As", 0.3754, 0.375, 0.13], ["As", 0.1246, 0.625, 0.13], ["As", 0.3754, 0.875, 0.13], ["As", 0.6246, 0.125, 0.13], ["As", 0.8754, 0.375, 0.13], ["As", 0.6246, 0.625, 0.13], ["As", 0.8754, 0.875, 0.13], ["Al", 0.9993, 0.0045, 0.0857], ["Ga", 0.2419, 0.261, 0.0868], ["Al", 0.9956, 0.5062, 0.0868], ["Ga", 0.252, 0.7474, 0.0862], ["Al", 0.5076, 0.9966, 0.0867], ["Ga", 0.7574, 0.2467, 0.0825], ["Al", 0.4987, 0.5021, 0.0862], ["Ga", 0.7472, 0.7574, 0.0851], ["As", 0.1302, 0.402, 0.0427], ["As", 0.3732, 0.1277, 0.0519], ["As", 0.1117, 0.8624, 0.0473], ["As", 0.3919, 0.6346, 0.0396], ["As", 0.6263, 0.3826, 0.0411], ["As", 0.8913, 0.1319, 0.0357], ["As", 0.6396, 0.8913, 0.0394], ["As", 0.8854, 0.6423, 0.0442], ["Al", 0.0236, 0.2735, 0.9956], ["Ga", 0.2764, 0.9625, 0.0194], ["Al", 0.9899, 0.7538, 0.9821], ["Ga", 0.2564, 0.5348, 0.9915], ["Al", 0.4819, 0.2566, 0.0067], ["Ga", 0.7968, 0.9779, 0.9904], ["Al", 0.5004, 0.7844, 0.996], ["Ga", 0.7299, 0.5505, 0.0081], ["Si", 0.1589, 0.9083, 0.6521], ["O", 0.6045, 0.5421, 0.9088], ["O", 0.661, 0.805, 0.5217], ["Si", 0.3056, 0.4962, 0.6696], ["Si", 0.9396, 0.5335, 0.6176], ["Si", 0.6808, 0.2088, 0.7469], ["O", 0.2449, 0.9019, 0.6915], ["Si", 0.1988, 0.7532, 0.9298], ["O", 0.6158, 0.1532, 0.4756], ["O", 0.7423, 0.2029, 0.7033], ["O", 0.8011, 0.5376, 0.6082], ["Si", 0.6944, 0.4685, 0.6292], ["O", 0.6851, 0.7394, 0.886], ["Si", 0.3674, 0.8311, 0.4987], ["O", 0.6998, 0.1466, 0.6223], ["O", 0.4671, 0.9496, 0.7026], ["O", 0.3046, 0.8446, 0.9171], ["O", 0.4534, 0.7274, 0.5137], ["Si", 0.1591, 0.5169, 0.742], ["O", 0.5293, 0.9911, 0.6191], ["O", 0.223, 0.5052, 0.5129], ["O", 0.0783, 0.9211, 0.5593], ["O", 0.1017, 0.2369, 0.6847], ["Si", 0.157, 0.3829, 0.888], ["Si", 0.5522, 0.7439, 0.7658], ["O", 0.3139, 0.0662, 0.7447], ["O", 0.0222, 0.8558, 0.8226], ["Si", 0.886, 0.8949, 0.8241], ["O", 0.8742, 0.8468, 0.9769], ["O", 0.1762, 0.5771, 0.4403], ["O", 0.3271, 0.3618, 0.6537], ["Si", 0.3811, 0.2382, 0.6725], ["O", 0.3169, 0.1079, 0.666], ["Si", 0.3079, 0.5141, 0.8202], ["O", 0.541, 0.6642, 0.7248], ["O", 0.2798, 0.481, 0.718], ["O", 0.4624, 0.8289, 0.8599], ["O", 0.2483, 0.4312, 0.8543], ["O", 0.9041, 0.1719, 0.65], ["O", 0.4159, 0.5829, 0.662], ["O", 0.6123, 0.6795, 0.805], ["O", 0.966, 0.5985, 0.66], ["Si", 0.2795, 0.5012, 0.4676], ["Si", 0.367, 0.7769, 0.8269], ["O", 0.4176, 0.1521, 0.4953], ["O", 0.6059, 0.5695, 0.5321], ["O", 0.2405, 0.9297, 0.6124], ["O", 0.7514, 0.0329, 0.9398], ["O", 0.7108, 0.8668, 0.601], ["Si", 0.5866, 0.691, 0.5069], ["Si", 0.9246, 0.3904, 0.5032], ["O", 0.2665, 0.7851, 0.4692], ["O", 0.6219, 0.6594, 0.4579], ["O", 0.2283, 0.3791, 0.931], ["Si", 0.5409, 0.2072, 0.5163], ["Si", 0.439, 0.8655, 0.907], ["O", 0.7567, 0.5534, 0.8477], ["O", 0.2026, 0.5387, 0.7878], ["Si", 0.904, 0.1332, 0.787], ["O", 0.8693, 0.9929, 0.7876], ["O", 0.298, 0.2946, 0.5325], ["O", 0.81, 0.7757, 0.818], ["O", 0.0092, 0.5948, 0.5795], ["O", 0.1232, 0.7639, 0.8867], ["O", 0.6057, 0.0861, 0.746], ["Si", 0.5067, 0.3374, 0.793], ["Si", 0.1302, 0.8727, 0.8541], ["O", 0.1493, 0.2044, 0.9765], ["Si", 0.6434, 0.2465, 0.8704], ["O", 0.0876, 0.2023, 0.6045], ["O", 0.1264, 0.2465, 0.8781], ["O", 0.3433, 0.6405, 0.8394], ["O", 0.781, 0.2052, 0.7821], ["O", 0.1957, 0.1627, 0.4712], ["O", 0.5512, 0.1522, 0.5614], ["O", 0.9918, 0.3286, 0.5422], ["O", 0.0115, 0.3994, 0.4647], ["O", 0.9564, 0.3765, 0.9646], ["O", 0.7278, 0.1331, 0.8671], ["Si", 0.76, 0.8294, 0.5567], ["Si", 0.2662, 0.2643, 0.958], ["Si", 0.5392, 0.4577, 0.5519], ["O", 0.6785, 0.9448, 0.6796], ["Si", 0.0598, 0.3321, 0.586], ["O", 0.0066, 0.6101, 0.9608], ["O", 0.3014, 0.375, 0.4482], ["O", 0.5959, 0.3244, 0.7532], ["O", 0.4218, 0.7817, 0.7813], ["Si", 0.2757, 0.1705, 0.5109], ["O", 0.3884, 0.886, 0.9926], ["O", 0.6036, 0.4258, 0.5942], ["O", 0.6563, 0.662, 0.974], ["O", 0.8212, 0.7035, 0.5604], ["O", 0.8277, 0.5266, 0.924], ["O", 0.4472, 0.9292, 0.4765], ["O", 0.5257, 0.214, 0.8948], ["O", 0.1208, 0.8152, 0.964], ["Si", 0.7159, 0.6895, 0.8392], ["Si", 0.3354, 0.2082, 0.7456], ["O", 0.0416, 0.4648, 0.8957], ["O", 0.7518, 0.3562, 0.65], ["O", 0.1936, 0.5665, 0.6504], ["O", 0.4931, 0.2184, 0.6408], ["O", 0.4019, 0.4783, 0.5633], ["O", 0.5547, 0.7669, 0.6499], ["O", 0.6272, 0.8596, 0.7533], ["O", 0.5506, 0.348, 0.5191], ["Si", 0.0448, 0.1323, 0.8709], ["O", 0.251, 0.858, 0.8281], ["Si", 0.9884, 0.89, 0.5227], ["O", 0.1099, 0.6376, 0.7209], ["O", 0.1204, 0.0098, 0.8705], ["O", 0.2066, 0.2624, 0.7561], ["Si", 0.6181, 0.8908, 0.6377], ["O", 0.0574, 0.4149, 0.7367], ["O", 0.243, 0.0819, 0.547], ["O", 0.2524, 0.6265, 0.9447], ["O", 0.0677, 0.017, 0.6554], ["O", 0.6386, 0.5526, 0.6635], ["O", 0.4119, 0.2338, 0.7863], ["O", 0.4116, 0.5512, 0.4688], ["O", 0.985, 0.1825, 0.7496], ["O", 0.9796, 0.3973, 0.6197], ["O", 0.8945, 0.5292, 0.5137], ["O", 0.3591, 0.3352, 0.9879], ["Si", 0.5373, 0.6453, 0.6756], ["Si", 0.2158, 0.9513, 0.5646], ["Si", 0.964, 0.4943, 0.9371], ["Si", 0.6234, 0.6758, 0.9255], ["O", 0.9788, 0.1572, 0.8277], ["Si", 0.0939, 0.6508, 0.6717], ["O", 0.3049, 0.8683, 0.5407], ["O", 0.5429, 0.161, 0.9719], ["O", 0.4891, 0.9936, 0.9157], ["Si", 0.8153, 0.0576, 0.8975], ["Si", 0.7739, 0.2186, 0.6562], ["O", 0.8479, 0.8527, 0.4462], ["Si", 0.2762, 0.4251, 0.5493], ["Si", 0.7294, 0.4874, 0.8909], ["O", 0.7246, 0.3475, 0.891], ["O", 0.9409, 0.1268, 0.9051], ["Si", 0.4764, 0.1292, 0.9302], ["O", 0.9998, 0.7459, 0.5147], ["O", 0.3365, 0.1602, 0.9344], ["O", 0.8506, 0.9456, 0.8686], ["Si", 0.9348, 0.6424, 0.5404], ["O", 0.1791, 0.4099, 0.584], ["O", 0.8084, 0.3168, 0.4898], ["O", 0.0939, 0.7823, 0.6534], ["O", 0.5948, 0.3091, 0.8297], ["Si", 0.5631, 0.1283, 0.6109], ["Si", 0.5991, 0.9635, 0.721], ["O", 0.4293, 0.4568, 0.8006], ["Si", 0.0433, 0.1556, 0.6491], ["O", 0.8563, 0.922, 0.5398], ["Si", 0.3368, 0.0048, 0.7011], ["Si", 0.0827, 0.2732, 0.7322], ["O", 0.0231, 0.9685, 0.4841], ["O", 0.5127, 0.7682, 0.937]]}, "structure_after_r2scan": {"lattice_angstrom": [[11.347, 0.0, 0.0], [0.0, 11.347, 0.0], [0.0, 0.0, 32.731]], "sites_fractional": [["Al", 0.9511, 0.9437, 0.4392], ["Ga", 0.225, 0.2397, 0.4265], ["Al", 0.0357, 0.4931, 0.4295], ["Ga", 0.2318, 0.7268, 0.424], ["Al", 0.481, 0.0455, 0.4551], ["Ga", 0.7321, 0.2379, 0.4454], ["Al", 0.5127, 0.5473, 0.4338], ["Ga", 0.735, 0.7514, 0.4257], ["As", 0.1161, 0.3624, 0.3786], ["As", 0.3769, 0.119, 0.3924], ["As", 0.1081, 0.8703, 0.3903], ["As", 0.3809, 0.6312, 0.3822], ["As", 0.6185, 0.3774, 0.3989], ["As", 0.8648, 0.1165, 0.3988], ["As", 0.605, 0.889, 0.3916], ["As", 0.8773, 0.6123, 0.3928], ["Al", 0.9811, 0.2333, 0.3466], ["Ga", 0.2463, 0.9933, 0.3488], ["Al", 0.9922, 0.7433, 0.3467], ["Ga", 0.2513, 0.4971, 0.3445], ["Al", 0.4996, 0.2516, 0.35], ["Ga", 0.7444, 0.9976, 0.3495], ["Al", 0.5056, 0.7603, 0.3444], ["Ga", 0.7481, 0.4919, 0.3496], ["As", 0.1246, 0.125, 0.3034], ["As", 0.3754, 0.375, 0.3034], ["As", 0.1246, 0.625, 0.3034], ["As", 0.3754, 0.875, 0.3034], ["As", 0.6246, 0.125, 0.3034], ["As", 0.8754, 0.375, 0.3034], ["As", 0.6246, 0.625, 0.3034], ["As", 0.8754, 0.875, 0.3034], ["Al", 0.0, 0.0, 0.26], ["Ga", 0.25, 0.25, 0.26], ["Al", 0.0, 0.5, 0.26], ["Ga", 0.25, 0.75, 0.26], ["Al", 0.5, 0.0, 0.26], ["Ga", 0.75, 0.25, 0.26], ["Al", 0.5, 0.5, 0.26], ["Ga", 0.75, 0.75, 0.26], ["As", 0.1246, 0.375, 0.2167], ["As", 0.3754, 0.125, 0.2167], ["As", 0.1246, 0.875, 0.2167], ["As", 0.3754, 0.625, 0.2167], ["As", 0.6246, 0.375, 0.2167], ["As", 0.8754, 0.125, 0.2167], ["As", 0.6246, 0.875, 0.2167], ["As", 0.8754, 0.625, 0.2167], ["Al", 0.0, 0.25, 0.1733], ["Ga", 0.25, 0.0, 0.1733], ["Al", 0.0, 0.75, 0.1733], ["Ga", 0.25, 0.5, 0.1733], ["Al", 0.5, 0.25, 0.1733], ["Ga", 0.75, 0.0, 0.1733], ["Al", 0.5, 0.75, 0.1733], ["Ga", 0.75, 0.5, 0.1733], ["As", 0.1246, 0.125, 0.13], ["As", 0.3754, 0.375, 0.13], ["As", 0.1246, 0.625, 0.13], ["As", 0.3754, 0.875, 0.13], ["As", 0.6246, 0.125, 0.13], ["As", 0.8754, 0.375, 0.13], ["As", 0.6246, 0.625, 0.13], ["As", 0.8754, 0.875, 0.13], ["Al", 0.988, 0.0096, 0.0858], ["Ga", 0.2413, 0.2615, 0.0883], ["Al", 0.9985, 0.5033, 0.0878], ["Ga", 0.2526, 0.7438, 0.0859], ["Al", 0.5088, 0.9956, 0.0871], ["Ga", 0.7532, 0.2473, 0.0833], ["Al", 0.5005, 0.5009, 0.086], ["Ga", 0.7476, 0.7544, 0.0865], ["As", 0.1276, 0.3937, 0.0439], ["As", 0.3814, 0.1376, 0.0536], ["As", 0.123, 0.8787, 0.0481], ["As", 0.385, 0.6266, 0.0398], ["As", 0.6246, 0.3802, 0.0392], ["As", 0.8763, 0.1265, 0.0358], ["As", 0.6362, 0.8815, 0.0405], ["As", 0.8866, 0.638, 0.0461], ["Al", 0.0158, 0.261, 1.0], ["Ga", 0.2796, 0.9864, 0.0185], ["Al", 0.9686, 0.7266, 0.9817], ["Ga", 0.2602, 0.5042, 0.995], ["Al", 0.4801, 0.2575, 0.0031], ["Ga", 0.7843, 0.9642, 0.9911], ["Al", 0.4851, 0.7841, 0.0005], ["Ga", 0.7365, 0.5415, 0.0078], ["Si", 0.1402, 0.8851, 0.6519], ["O", 0.5831, 0.5247, 0.9164], ["O", 0.657, 0.7875, 0.5236], ["Si", 0.2875, 0.4701, 0.6716], ["Si", 0.9242, 0.5109, 0.6181], ["Si", 0.6609, 0.1797, 0.7471], ["O", 0.2189, 0.8793, 0.6932], ["Si", 0.1863, 0.7222, 0.9388], ["O", 0.6025, 0.1407, 0.4774], ["O", 0.7298, 0.1752, 0.7049], ["O", 0.7854, 0.5133, 0.6098], ["Si", 0.6782, 0.4476, 0.6316], ["O", 0.6655, 0.7162, 0.8873], ["Si", 0.3661, 0.8224, 0.5005], ["O", 0.6821, 0.1211, 0.6246], ["O", 0.443, 0.9155, 0.704], ["O", 0.2899, 0.8161, 0.9268], ["O", 0.4473, 0.7153, 0.5158], ["Si", 0.1374, 0.4908, 0.7431], ["O", 0.5116, 0.9667, 0.6207], ["O", 0.2129, 0.4916, 0.5144], ["O", 0.0801, 0.8832, 0.5583], ["O", 0.0827, 0.2082, 0.6867], ["Si", 0.1371, 0.3515, 0.8871], ["Si", 0.5268, 0.7206, 0.7685], ["O", 0.2976, 0.0376, 0.747], ["O", 0.9993, 0.8184, 0.8305], ["Si", 0.8647, 0.862, 0.8265], ["O", 0.8828, 0.8475, 0.9785], ["O", 0.1703, 0.5694, 0.4424], ["O", 0.3084, 0.3351, 0.656], ["Si", 0.3623, 0.2116, 0.6743], ["O", 0.2983, 0.0819, 0.6686], ["Si", 0.2872, 0.4844, 0.8205], ["O", 0.5178, 0.6445, 0.7267], ["O", 0.2585, 0.4536, 0.7198], ["O", 0.4379, 0.7951, 0.8657], ["O", 0.2301, 0.3953, 0.8533], ["O", 0.8874, 0.1524, 0.6497], ["O", 0.3997, 0.5542, 0.6649], ["O", 0.5879, 0.6539, 0.807], ["O", 0.9491, 0.5746, 0.661], ["Si", 0.272, 0.4915, 0.4692], ["Si", 0.344, 0.7448, 0.8318], ["O", 0.4035, 0.1306, 0.4979], ["O", 0.5942, 0.5525, 0.5336], ["O", 0.2273, 0.9109, 0.6138], ["O", 0.7268, 0.0055, 0.9407], ["O", 0.6968, 0.8465, 0.6032], ["Si", 0.5795, 0.6756, 0.5088], ["Si", 0.9153, 0.3727, 0.504], ["O", 0.2555, 0.7786, 0.4747], ["O", 0.6155, 0.6488, 0.4596], ["O", 0.2074, 0.3477, 0.93], ["Si", 0.5262, 0.1894, 0.5185], ["Si", 0.4207, 0.839, 0.9122], ["O", 0.7224, 0.5222, 0.8512], ["O", 0.1805, 0.5132, 0.7891], ["Si", 0.8829, 0.0987, 0.7877], ["O", 0.8566, 0.9564, 0.7885], ["O", 0.2866, 0.2784, 0.5334], ["O", 0.7901, 0.7419, 0.8201], ["O", 0.9963, 0.573, 0.5808], ["O", 0.1007, 0.7466, 0.8987], ["O", 0.5785, 0.0625, 0.7443], ["Si", 0.4881, 0.3128, 0.7926], ["Si", 0.1064, 0.843, 0.8615], ["O", 0.1427, 0.1863, 0.9838], ["Si", 0.6124, 0.2207, 0.8709], ["O", 0.0754, 0.1829, 0.606], ["O", 0.103, 0.2159, 0.8784], ["O", 0.3217, 0.6072, 0.8426], ["O", 0.757, 0.1661, 0.7835], ["O", 0.1848, 0.1498, 0.4714], ["O", 0.5349, 0.1325, 0.5636], ["O", 0.9852, 0.3093, 0.5421], ["O", 0.0011, 0.3901, 0.4654], ["O", 0.9517, 0.3576, 0.9663], ["O", 0.7016, 0.1112, 0.8689], ["Si", 0.7529, 0.8109, 0.5596], ["Si", 0.252, 0.2456, 0.9602], ["Si", 0.5258, 0.4417, 0.5537], ["O", 0.6567, 0.915, 0.6819], ["Si", 0.0486, 0.3122, 0.5867], ["O", 0.9794, 0.5921, 0.956], ["O", 0.2939, 0.3644, 0.4505], ["O", 0.5784, 0.2973, 0.7534], ["O", 0.3969, 0.7555, 0.786], ["Si", 0.2607, 0.1544, 0.5122], ["O", 0.3866, 0.8955, 0.9954], ["O", 0.5859, 0.4089, 0.5967], ["O", 0.6757, 0.6547, 0.9736], ["O", 0.8117, 0.6842, 0.5642], ["O", 0.808, 0.4867, 0.9247], ["O", 0.4475, 0.9108, 0.4742], ["O", 0.4888, 0.1808, 0.8903], ["O", 0.1175, 0.7674, 0.9792], ["Si", 0.6916, 0.6602, 0.8411], ["Si", 0.3149, 0.18, 0.7477], ["O", 0.024, 0.437, 0.8944], ["O", 0.7311, 0.3328, 0.6525], ["O", 0.1771, 0.5418, 0.6522], ["O", 0.4757, 0.1921, 0.6435], ["O", 0.3885, 0.4629, 0.5647], ["O", 0.5352, 0.7406, 0.6502], ["O", 0.6006, 0.8383, 0.7573], ["O", 0.5368, 0.33, 0.5218], ["Si", 0.0193, 0.1032, 0.8725], ["O", 0.2269, 0.8234, 0.8359], ["Si", 0.981, 0.8664, 0.5235], ["O", 0.0901, 0.6123, 0.722], ["O", 0.0959, 0.9818, 0.875], ["O", 0.1854, 0.2319, 0.7582], ["Si", 0.5997, 0.8649, 0.6389], ["O", 0.0374, 0.3866, 0.7386], ["O", 0.2183, 0.0693, 0.5484], ["O", 0.2409, 0.5922, 0.948], ["O", 0.0472, 0.9927, 0.6542], ["O", 0.6244, 0.5315, 0.6666], ["O", 0.394, 0.2079, 0.7875], ["O", 0.404, 0.5416, 0.4702], ["O", 0.9641, 0.1543, 0.7516], ["O", 0.9651, 0.3751, 0.6201], ["O", 0.8774, 0.5078, 0.5164], ["O", 0.3484, 0.331, 0.9857], ["Si", 0.5193, 0.6214, 0.6775], ["Si", 0.21, 0.9349, 0.5655], ["Si", 0.9471, 0.4682, 0.9356], ["Si", 0.6137, 0.6598, 0.9293], ["O", 0.9541, 0.1244, 0.8292], ["Si", 0.0767, 0.6269, 0.6726], ["O", 0.3188, 0.8736, 0.5433], ["O", 0.5331, 0.1567, 0.9683], ["O", 0.4702, 0.9688, 0.9186], ["Si", 0.789, 0.0328, 0.8981], ["Si", 0.757, 0.1956, 0.6575], ["O", 0.8371, 0.8494, 0.4484], ["Si", 0.2636, 0.4089, 0.5504], ["Si", 0.6982, 0.4595, 0.8953], ["O", 0.6785, 0.3211, 0.8971], ["O", 0.9146, 0.1011, 0.9064], ["Si", 0.4577, 0.1062, 0.9306], ["O", 0.9822, 0.7224, 0.514], ["O", 0.3195, 0.133, 0.9409], ["O", 0.8216, 0.9208, 0.869], ["Si", 0.9211, 0.6214, 0.542], ["O", 0.1678, 0.3908, 0.5855], ["O", 0.8009, 0.2965, 0.4911], ["O", 0.0783, 0.7572, 0.653], ["O", 0.5761, 0.2877, 0.8297], ["Si", 0.546, 0.104, 0.6127], ["Si", 0.5743, 0.9352, 0.7223], ["O", 0.4086, 0.4312, 0.7997], ["Si", 0.0259, 0.1326, 0.6492], ["O", 0.8533, 0.9014, 0.5441], ["Si", 0.3156, 0.9769, 0.7029], ["Si", 0.0621, 0.2447, 0.7339], ["O", 0.0153, 0.9509, 0.4864], ["O", 0.5026, 0.7496, 0.943]]}, "definitions": "The barrier for holes is the channel's valence edge less the insulator's, and that for electrons is the insulator's conduction edge less the channel's. By our own rule, the glass's valence edge passes over one filled level for every 20 anions, which in oxides usually puts it 0.2 to 0.7 eV under the highest, and with nitrogen can put it further. Its conduction edge passes over up to as many empty levels that are spread over fewer than ten atoms.", "run_times": ["r²SCAN and HSE06 on the channel's crystal in our DFT code (8 atoms): 41 s on 16 vCPUs (AMD EPYC).", "melt, quench and vibrations of the glass with PET-MAD, 6 runs (117 atoms): 2,438 to 2,602 s each on 4 vCPUs (AMD EPYC).", "r²SCAN relaxation of the glass in our DFT code, 6 runs (117 atoms): 114 to 294 s each on 16 vCPUs (AMD EPYC, Intel Xeon).", "levels of the glass in our DFT code, once with HSE06 and twice with dielectric-dependent PBE0, 6 runs (117 atoms): 205 to 374 s each on 16 vCPUs (AMD EPYC, Intel Xeon).", "melt and quench of the insulator on the channel with PET-MAD, 10 runs (247 atoms): 1,276 to 3,671 s each on 16 vCPUs (AMD EPYC).", "r²SCAN relaxation of the stack in our DFT code, 10 runs (247 atoms): 168 to 599 s each on 16 vCPUs (AMD EPYC, Intel Xeon)."]}